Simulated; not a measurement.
{"series": "Fe in the voids of amorphous W–N", "what_changes": "the share of N", "about": "These values are gathered from the members' own records, and the series may have further members that aren't given here. A pair of members is compared in the methods that have both. The methods disagree on it if two put it in opposite orders, each by more than any stated margin, and it's otherwise too close to tell if one is within that margin. Signs are counted likewise. A percentage is null where the mean size is within the margin. Agreement between methods doesn't show that they're right.", "quantities": [{"quantity": "the mean solution energy of an extra atom that was put into a void, against its element, in eV", "methods_and_checks": ["Plane-wave PAW DFT, on paths that a learned potential proposed, in cells of 100 to 120 atoms that learned potentials quenched. The other methods are single points on them, and PBEsol's and RPBE's are scaled to their own volumes. This missed its check. It rests on three loose measurements of Cu's activation energy, with a mark of 25% on average. The last probably includes the energy of solution, and our mean top over the element is 58% under it. We found no value that we could use for amorphous Ta–N, Ta–Si–N, Ti–Si–N, W–N or a carbide. In 32 scored cases in metallic glasses the same barrier was on average 53% off, and too low in all. So these single hops' barriers and rates shouldn't be taken for those of long-range diffusion. No solution energy was checked. Sites differ, so in nitrides and carbides a case's mean solution energy has a standard error of about 0.24 eV (34% of its typical size), and its mean barrier one of 0.23 eV (18%). In other hosts those are 0.16 eV (26%) and 0.18 eV (16%)."], "members": [{"member": "amorphous W₄N"}, {"member": "amorphous W₂N"}, {"member": "amorphous WN"}]}, {"quantity": "the mean barrier of the lowest single hop that was found from where it came to rest, in eV", "methods_and_checks": ["Plane-wave PAW DFT, on paths that a learned potential proposed, in cells of 100 to 120 atoms that learned potentials quenched. The other methods are single points on them, and PBEsol's and RPBE's are scaled to their own volumes. This missed its check. It rests on three loose measurements of Cu's activation energy, with a mark of 25% on average. The last probably includes the energy of solution, and our mean top over the element is 58% under it. We found no value that we could use for amorphous Ta–N, Ta–Si–N, Ti–Si–N, W–N or a carbide. In 32 scored cases in metallic glasses the same barrier was on average 53% off, and too low in all. So these single hops' barriers and rates shouldn't be taken for those of long-range diffusion. No solution energy was checked. Sites differ, so in nitrides and carbides a case's mean solution energy has a standard error of about 0.24 eV (34% of its typical size), and its mean barrier one of 0.23 eV (18%). In other hosts those are 0.16 eV (26%) and 0.18 eV (16%)."], "members": [{"member": "amorphous W₄N"}, {"member": "amorphous W₂N"}, {"member": "amorphous WN"}]}, {"quantity": "the mean energy at that hop's top, against the guest's element, in eV", "methods_and_checks": ["Plane-wave PAW DFT, on paths that a learned potential proposed, in cells of 100 to 120 atoms that learned potentials quenched. The other methods are single points on them, and PBEsol's and RPBE's are scaled to their own volumes. This missed its check. It rests on three loose measurements of Cu's activation energy, with a mark of 25% on average. The last probably includes the energy of solution, and our mean top over the element is 58% under it. We found no value that we could use for amorphous Ta–N, Ta–Si–N, Ti–Si–N, W–N or a carbide. In 32 scored cases in metallic glasses the same barrier was on average 53% off, and too low in all. So these single hops' barriers and rates shouldn't be taken for those of long-range diffusion. No solution energy was checked. Sites differ, so in nitrides and carbides a case's mean solution energy has a standard error of about 0.24 eV (34% of its typical size), and its mean barrier one of 0.23 eV (18%). In other hosts those are 0.16 eV (26%) and 0.18 eV (16%)."], "members": [{"member": "amorphous W₄N"}, {"member": "amorphous W₂N"}, {"member": "amorphous WN"}]}]}